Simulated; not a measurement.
{"formula": "Rb2CuAuS2", "space_group": "C2/m", "property": "band gap under pressure", "method": {"name": "r²SCAN+rVV10, from cells of slightly less and more volume with the shape and atoms relaxed, at 0 K", "program": "dft", "known_error": "In our tests of r²SCAN on nine mostly stiff crystals without moments, the gap's dE/d ln V was on average 1.0 eV from the measured one and its dE/dP 7 meV per GPa, though a soft crystal's error per GPa can be many times that."}, "notes": ["The slopes leave out spin–orbit coupling, which can change them.", "The remaining notes are on the crystal's structure and ground state.", "r²SCAN+rVV10 puts Cu's and Ag's filled d levels too high, so such a compound's gap is typically 0.6 to 1.1 eV too narrow, and can close."], "structure": {"cell": {"a": 14.646, "b": 4.841, "c": 5.187, "beta": 91.23}, "sites": [["Rb", "4i", 0.3496, 0, 0.2602], ["Cu", "2a", 0, 0, 0], ["Au", "2c", 0, 0, 0.5], ["S", "4i", 0.1251, 0, 0.226]], "relaxed_in": "r²SCAN+rVV10", "starting_structure": "a calculated one from the Open Quantum Materials Database"}, "values": {"gap_slope_with_pressure_meV_per_GPa": -61.7, "gap_slope_with_log_volume_eV": 1.11, "least_direct_gap_slope_with_log_volume_eV": 1.12, "hydrostatic_bulk_modulus_GPa": 18.0}, "ground_state": {"method": "r²SCAN+rVV10", "program": "dft", "energy_above_hull_meV_per_atom": 15, "band_gap_eV": 1.61, "band_gap_with_spin_orbit_eV": 1.53, "magnetic_order": "none"}, "notes_on_the_results": {"notes": ["With 2% less and more volume (steps of 0.02 in ln V), and the shape and atoms relaxed, the pressure changes by +0.37 and −0.35 GPa, which is a bulk modulus of 18.0 GPa. Each 1% of volume changes a by 0.09%, b by 0.73% and c by 0.18%, and the angles too.", "The r²SCAN+rVV10 gap changes by −22 meV when squeezed and by +22 meV when stretched, so dE/d ln V is 1.11 eV and dE/dP is −61.7 meV per GPa.", "The least direct gap changes by −22 meV when squeezed and by +22 meV when stretched, so its dE/d ln V is 1.12 eV and its dE/dP is −61.9 meV per GPa."]}, "run_times": {"this_property": ["r²SCAN+rVV10 relaxation in a fixed cell, 7 runs (6 atoms, 216 k-points): from 4 s (1 step) to 22 s (4 steps) on 16 vCPUs, summing to 64 s.", "r²SCAN+rVV10 single point with band energies, 3 runs (6 atoms, 60 k-points): from 12 s (bands at 34 k-points) to 13 s (bands at 49 k-points) on 4 vCPUs (AMD EPYC), summing to 38 s.", "Together these used 20 vCPU-minutes."]}}